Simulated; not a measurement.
{"formula": "CuBS2", "space_group": "I-42d", "property": "electric field gradients and quadrupole couplings", "method": {"name": "r²SCAN", "program": "dft", "known_error": "In our tests on 74 crystals, 83 quadrupole couplings of various elements lay typically 10% from the measured ones, and within 25% four times in five, though small ones can be far off."}, "notes": ["The gradients are for atoms at rest. Vzz is the tensor's principal value of largest size. A coupling is the size of eQVzz/h, for the isotope's tabulated quadrupole moment Q (Stone, IAEA, INDC(NDS)-0833, 2021).", "The remaining notes are on the crystal's structure and ground state.", "r²SCAN puts Cu's and Ag's filled d levels too high, so such a compound's gap is typically 0.6 to 1.1 eV too narrow, and can close."], "caution": "Some of these results are doubtful; see the notes after them.", "structure": {"cell": {"a": 4.988, "c": 9.041}, "sites": [["Cu", "4a", 0, 0, 0], ["B", "4b", 0, 0, 0.5], ["S", "8d", 0.303, 0.25, 0.125]], "relaxed_in": "r²SCAN", "starting_structure": "a calculated one from the Materials Project"}, "values": {"sites": {"Cu": {"Vzz_1e21_V_per_m2": 3.34, "asymmetry": 0.0, "Vzz_axis": "along c", "isotope": "63Cu", "quadrupole_coupling_size_MHz": 17.8, "highest_NQR_line_MHz": 8.88}, "B": {"Vzz_1e21_V_per_m2": 0.014, "asymmetry": 0.0, "isotope": "11B", "quadrupole_coupling_size_MHz": 0.014, "highest_NQR_line_MHz": 0.007}, "S": {"Vzz_1e21_V_per_m2": -11.3, "asymmetry": 0.92, "isotope": "33S", "quadrupole_coupling_size_MHz": 19.0, "highest_NQR_line_MHz": 10.8}}}, "ground_state": {"method": "r²SCAN", "program": "dft", "energy_above_hull_meV_per_atom": 0, "magnetic_order": "none"}, "notes_on_the_results": {"notes": ["By Löwdin's projections, Cu's d orbitals hold 9.81 electrons, and dxy + dx²−y² − (dxz + dyz)/2 − dz² is −0.01, with z along the axis of Vzz. These counts move charge from anions to cations, so they compare only between sites with like neighbours, and to about 0.03 electron. A positive imbalance makes Vzz more positive, but uneven p orbitals, which aren't counted, often outweigh it.", "Where the asymmetry is near 1, Vzz's sign and axis say little."]}, "run_times": {"this_property": ["r²SCAN single point with electric field gradients (8 atoms, 400 k-points): 11 s on 4 vCPUs (Intel Xeon).", "r²SCAN single point (8 atoms, 400 k-points): 17 s on 4 vCPUs (Intel Xeon).", "Together these used 1.9 vCPU-minutes."]}}